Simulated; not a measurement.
{"formula": "CuSF", "space_group": "P-1", "property": "magnetic moments under pressure", "method": {"name": "r²SCAN, from cells of slightly less and more volume with the shape and atoms relaxed, at 0 K", "program": "dft", "known_error": "In our tests of r²SCAN on three strongly magnetic metals, the net moment's fall with pressure was within 12% of the measured one in two of them, but three times too small in YFe₂, and in 29 crystals whose d ln m/d ln V was 1 or more, another meta-GGA found no magnetic order in half, and typically differed by a factor of two in the rest."}, "notes": ["The remaining notes are on the crystal's structure and ground state.", "Without a U, r²SCAN can turn an insulating oxide or halide with moments into a metal."], "caution": "The crystal's structure or ground state is in some doubt; see the notes after the results.", "values": {"log_moment_slope_with_log_volume": 1.43, "hydrostatic_bulk_modulus_GPa": 67.4}, "structure": {"cell": {"a": 3.423, "b": 4.493, "c": 5.57, "alpha": 83.08, "beta": 84.87, "gamma": 89.58}, "sites": [["Cu", "1a", 0, 0, 0], ["Cu", "1h", 0.5, 0.5, 0.5], ["S", "2i", 0.014, 0.1886, 0.3801], ["F", "2i", 0.4008, 0.266, 0.8621]], "relaxed_in": "r²SCAN", "starting_structure": "a calculated one from the Open Quantum Materials Database"}, "ground_state": {"method": "r²SCAN", "program": "dft", "energy_above_hull_meV_per_atom": 50, "magnetic_order": "antiferromagnetic"}, "notes_on_the_results": {"notes": ["With 2% less and more volume (steps of 0.02 in ln V), and the shape and atoms relaxed, in the same magnetic order, the pressure changes by +1.42 and −1.27 GPa, which is a bulk modulus of 67.4 GPa. Each 1% of volume changes a by 0.46%, b by 0.22% and c by 0.34%, and the angles too.", "The integral of the spin density's size, which is 0.16 μB per atom, changes by −3.14% when squeezed and by +2.59% when stretched, so d ln m/d ln V is 1.43.", "The remaining notes are on the crystal's structure and ground state.", "The crystal's relaxation began in space group P2/m with 6 atoms in the primitive cell, and didn't keep that symmetry.", "DFT often gives a metal weak moments that the real one lacks, so this one's may not be real.", "Against the structure on which the magnetic orders were first compared, the lowest one's relaxation strains the crystal by up to 4.7% and shifts atoms by up to 0.34 Å."]}, "run_times": {"this_property": ["r²SCAN relaxation in a fixed cell, 11 runs (12 atoms, 576 k-points, spin-polarised): from 39 s (2 steps) to 87 s (5 steps) on 16 vCPUs (AMD EPYC), summing to 11 min."]}}